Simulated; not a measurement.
{"property": "hyperfine couplings of a paramagnetic defect, as ESR and ENDOR would see them", "host": "zinc-blende GaP", "formula": "GaP", "defect": "Si on a site of Ga next to a vacancy of Ga", "symbol": "Si_Ga–v_Ga", "charge": 1, "spin_S": "3/2", "method": "Every coupling is calculated by DFT, and not measured, in the plane-wave PAW program VASP 6.6.1 (a patched build), with the tensors as in Szász, Hornos, Marsman and Gali (Phys. Rev. B 88, 075202). Each is under its method's name: the screened hybrid HSE06; DD-PBE0, an unscreened hybrid with a share of 1/ε∞ = 0.107 of exact exchange (with ε∞ from r²SCAN in our DFT code); the meta-GGA r²SCAN; or the GGA PBEsol. With less exact exchange a trapped carrier tends to spread further. The cell has 216 sites, on r²SCAN's lattice from our DFT code, with one mean-value k-point, a cutoff of 280 eV and the PAW files Ga_GW, P_GW and Si_GW. The starting structure and the spin came from an earlier search over sites, shapes and spins, in r²SCAN and HSE06 in our DFT code. HSE06 relaxed it at that spin, aiming at forces under 0.05 eV/Å. Each method was then made self-consistent at that one structure and spin, from HSE06's orbitals. To show the one k-point's error, which is probably smaller in the hybrids, PBEsol was also run on a 2×2×2 Monkhorst–Pack mesh. It leaves out the frozen core's polarisation at Ga, P and Si. No quadrupole coupling is given for Ga, as the field gradient there depends too much on the PAW file or on spin–orbit coupling. The calculation is scalar-relativistic, with no spin–orbit coupling, and so has no g shift and no orbital term. It has no vibrations either. Nuclear spins, moments and abundances are from EasySpin's table, after Stone (IAEA INDC(NDS)-0658 and 0650).", "lab_check": "For nuclei other than transition-metal guests' own, the method passed its check against 73 measured couplings of 45 centres: HSE06's median error in a coupling's size was 7%, with 65 within 30%. DD-PBE0's was 7%, r²SCAN's 10% and PBEsol's 19%. HSE06's median error in 16 measured quadrupole couplings' sizes was 8%, and 58 of 71 centres had the point group of their source's model. Signs weren't checked, and many of the measured values were read from abstracts or from others' tables. Another 8 measured centres have no finished calculation.", "known_error": "In tests in HSE06 on a few centres, the largest coupling of the atom with the most spin changed by up to 7% in a cell twice as large (5 centres, in SiC, AlN, Si₃N₄ and HfO₂), by up to 3% with a higher cutoff and finer grids (9 centres), and by under 1% when relaxed further (10). In the first two of those tests, weaker couplings changed by up to 11% and 6%. All of those were at the Γ point. For five more centres in smaller cells of InGaZnO₄, In₂O₃ and ZnO, three of them at a mean-value point, the higher cutoff and finer grids changed none by over 4%. In narrower gaps the spin reaches further, and the errors are larger: for Se⁺ in Si, in PBEsol, 512 sites on a mesh changed the nearest Si's coupling by about 20%, and a weaker one by over a factor of two. Each PAW file was tested on a few small radicals or free ions, against all-electron X2C in PySCF in the same functional, with the coupling's operator by our own code. Each isotope below has VASP's error in a for the worst test with s-like spin, and for the worst with pure p or d spin, whose a comes from polarisation alone, where there was such a test. Those errors are percentages of the all-electron HSE06 value, and a positive one lies on the side away from zero. With p or d spin, much of r²SCAN's and PBEsol's difference from HSE06 in a is this error in the core's treatment, so b and the atoms' spins compare the functionals more fairly. The field gradients weren't tested in that way. Quadrupole couplings of B, Zn, Ga, Ge and In may be somewhat off. Searching 61 defects again, with three times the random moves, found a lower state at 7 of their 183 stable charges (4%).", "definitions": "Couplings are for H = S·A·I, with the state's whole spin S, and include the sign of the isotope's magnetic moment. The isotropic part a is the contact term. The axial part b is half of the dipolar principal value of largest size, so an axial tensor has a + 2b along its axis and a − b across it. At g = 2, 28.0 MHz splits a line by 1 mT. Vzz is the electric field gradient's principal value of largest size, and η is |Vxx − Vyy|/|Vzz|. In the methods other than HSE06, b and Vzz are from the principal values whose axes lie nearest to HSE06's. An atom's spin is the net spin, in electrons, of all the space that is nearer to it than to any other atom, so a vacancy's is shared among its neighbours. The parts by angular momentum are those within its PAW sphere, which misses much of a diffuse orbital and can take in some of a neighbour's. Places are in Å from the defect's middle. They and the axes are in the Cartesian frame of the primitive cell below. A small v is a vacancy.", "notes": ["Another state, with Sz = 1/2, was relaxed too, and in HSE06 lies 0.05 eV below this one, which is too close to tell which is the ground state. That one has opposed spins, and so is a mixture of spin states, whose own energies usually lie further apart.", "In PBEsol and PBEsol on the mesh a level is partly filled, or a filled one lies above an empty one, so there the state isn't a gapped ground state at this spin."], "structure_in_HSE06": {"in_words": "One Si lies on a 4-fold site of Ga, with 4 P at 2.26 to 2.29 Å. A 4-fold site of Ga is empty, 3.81 Å from the Si.", "atoms_as_element_x_y_z_spin": ["Si -1.35 1.35 -0.01 0.02", "P 0.03 -0.03 -1.16 0.25", "P -0.07 2.70 1.32 0.00", "P -2.70 0.07 1.32 0.00", "P -2.69 2.69 -1.30 0.02", "P -0.02 -2.71 1.36 0.62", "P 2.71 0.02 1.36 0.62", "P 2.76 -2.76 -1.40 0.68"]}, "spin_on_all_atoms_by_element": {"HSE06": {"Ga": 0.21, "P": 2.77, "Si": 0.02}, "DD-PBE0": {"Ga": 0.25, "P": 2.73, "Si": 0.02}, "r²SCAN": {"Ga": 0.2, "P": 2.79, "Si": 0.02}, "PBEsol": {"Ga": 0.33, "P": 2.66, "Si": 0.02}, "PBEsol on the mesh": {"Ga": 0.32, "P": 2.66, "Si": 0.02}}, "isotopes": {"²⁹Si": {"I": "1/2", "γ/2π_MHz/T": -8.465, "natural_abundance_percent": 4.6832, "tests_on_radicals": {"with s-like spin": {"all_electron_a_in_HSE06_MHz": -416, "VASP's_error_percent": {"HSE06": 1, "r²SCAN": -5, "PBEsol": 2}}, "with pure p spin": {"all_electron_a_in_HSE06_MHz": -145, "VASP's_error_percent": {"HSE06": 3, "r²SCAN": -15, "PBEsol": 8}}, "VASP's_error_in_b_in_HSE06_percent": -1}}, "³¹P": {"I": "1/2", "γ/2π_MHz/T": 17.251, "natural_abundance_percent": 100.0, "tests_on_radicals": {"with s-like spin": {"all_electron_a_in_HSE06_MHz": 1159, "VASP's_error_percent": {"HSE06": 2, "r²SCAN": -4, "PBEsol": 3}}, "with pure p spin": {"all_electron_a_in_HSE06_MHz": 131, "VASP's_error_percent": {"HSE06": 14, "r²SCAN": -21, "PBEsol": 31}}, "VASP's_error_in_b_in_HSE06_percent": -1}}, "⁶⁹Ga": {"I": "3/2", "γ/2π_MHz/T": 10.248, "Q_barn": 0.171, "natural_abundance_percent": 60.108, "tests_on_radicals": {"with s-like spin": {"all_electron_a_in_HSE06_MHz": 1783, "VASP's_error_percent": {"HSE06": 1, "r²SCAN": -4, "PBEsol": 1}}, "with pure p spin": {"all_electron_a_in_HSE06_MHz": -310, "VASP's_error_percent": {"HSE06": 6, "r²SCAN": 39, "PBEsol": 2}}, "VASP's_error_in_b_in_HSE06_percent": 3}}}, "about_the_shells": "No symmetry was imposed on the runs. The approximate point group has those of the crystal's operations that keep the nearby atoms within 0.07 Å (0.2 Å in a flexible network, if its bonds match), and the main spins and their couplings within 15%, in HSE06 or on a mesh if one was run. Spins and tensors are averaged over it, since the supercell and its k-point often have less symmetry than the defect. Where they split like nuclei by more than that, the group found is too low. A shell is the nuclei of one element that lie about as far from the defect's middle and whose principal values match within about 5% of the largest, by symmetry or by chance. Its values are their mean, and its place, neighbours and axis are those of one of them. Only the defect's own atoms, those with the most spin and the most strongly coupled are given, and none that lies nearly as close to the defect's image in the next cell. The values are for one frozen structure, whose spin can be gathered on fewer atoms than ESR finds. A real centre that hops or tunnels between like distortions shows their average, and one on another of the host's sites may differ.", "approximate_point_group": "Cs", "shells": [{"nucleus": "²⁹Si", "count": 1, "role": "the defect's own", "place_Å": "-1.35 1.35 -0.01", "from_the_nearest_atom_with_the_most_spin_Å": 5.97, "neighbours": "4 P at 2.26 to 2.29 Å", "spin_on_each_atom": {"HSE06": 0.016, "DD-PBE0": 0.018, "r²SCAN": 0.016, "PBEsol": 0.018, "PBEsol on the mesh": 0.016}, "spin_in_its_sphere_in_HSE06": {"p": 0.001, "d": 0.002}, "isotropic_a_MHz": {"HSE06": -0.99, "DD-PBE0": -1.43, "r²SCAN": -1.25, "PBEsol": -1.54, "PBEsol on the mesh": -1.04}, "axial_b_MHz": {"HSE06": -0.46, "DD-PBE0": -0.47, "r²SCAN": -0.44, "PBEsol": -0.4, "PBEsol on the mesh": -0.38}, "principal_values_in_HSE06_MHz": [-1.9, -0.68, -0.38], "axis_of_b_in_HSE06": "-0.51 0.51 0.69"}, {"nucleus": "³¹P", "count": 2, "place_Å": "2.71 0.02 1.36", "from_the_nearest_atom_with_the_most_spin_Å": 3.92, "neighbours": "3 Ga at 2.34 to 2.37 Å", "spin_on_each_atom": {"HSE06": 0.621, "DD-PBE0": 0.563, "r²SCAN": 0.578, "PBEsol": 0.468, "PBEsol on the mesh": 0.474}, "spin_in_its_sphere_in_HSE06": {"s": 0.025, "p": 0.326, "d": -0.001}, "isotropic_a_MHz": {"HSE06": 134, "DD-PBE0": 113, "r²SCAN": 154, "PBEsol": 109, "PBEsol on the mesh": 114}, "axial_b_MHz": {"HSE06": 68.1, "DD-PBE0": 61.4, "r²SCAN": 62.2, "PBEsol": 49.4, "PBEsol on the mesh": 50.0}, "principal_values_in_HSE06_MHz": [270, 65.9, 65.6], "axis_of_b_in_HSE06": "0.60 0.55 0.58"}, {"nucleus": "³¹P", "count": 1, "role": "the one with the most spin in HSE06", "place_Å": "2.76 -2.76 -1.40", "neighbours": "3 Ga at 2.35 to 2.36 Å", "spin_on_each_atom": {"HSE06": 0.678, "DD-PBE0": 0.618, "r²SCAN": 0.639, "PBEsol": 0.502, "PBEsol on the mesh": 0.513}, "spin_in_its_sphere_in_HSE06": {"s": 0.022, "p": 0.351, "d": -0.001}, "isotropic_a_MHz": {"HSE06": 107, "DD-PBE0": 88.7, "r²SCAN": 134, "PBEsol": 86.6, "PBEsol on the mesh": 90.8}, "axial_b_MHz": {"HSE06": 73.9, "DD-PBE0": 67.3, "r²SCAN": 68.6, "PBEsol": 53.4, "PBEsol on the mesh": 54.3}, "principal_values_in_HSE06_MHz": [255, 33.6, 33.3], "axis_of_b_in_HSE06": "0.58 -0.58 -0.57"}, {"nucleus": "³¹P", "count": 1, "place_Å": "0.03 -0.03 -1.16", "from_the_nearest_atom_with_the_most_spin_Å": 3.87, "neighbours": "1 Si at 2.26 Å and 2 Ga at 2.40 Å", "spin_on_each_atom": {"HSE06": 0.252, "DD-PBE0": 0.267, "r²SCAN": 0.264, "PBEsol": 0.23, "PBEsol on the mesh": 0.213}, "spin_in_its_sphere_in_HSE06": {"s": 0.027, "p": 0.133, "d": 0.001}, "isotropic_a_MHz": {"HSE06": 178, "DD-PBE0": 167, "r²SCAN": 188, "PBEsol": 135, "PBEsol on the mesh": 116}, "axial_b_MHz": {"HSE06": 27.7, "DD-PBE0": 28.8, "r²SCAN": 28.1, "PBEsol": 23.3, "PBEsol on the mesh": 21.8}, "principal_values_in_HSE06_MHz": [233, 151, 149], "axis_of_b_in_HSE06": "0.52 -0.52 0.68"}, {"nucleus": "³¹P", "count": 1, "place_Å": "5.44 -5.44 -1.36", "from_the_nearest_atom_with_the_most_spin_Å": 3.79, "neighbours": "4 Ga at 2.36 to 2.37 Å", "spin_on_each_atom": {"HSE06": 0.047, "DD-PBE0": 0.05, "r²SCAN": 0.05, "PBEsol": 0.048, "PBEsol on the mesh": 0.05}, "spin_in_its_sphere_in_HSE06": {"s": 0.002, "p": 0.028}, "isotropic_a_MHz": {"HSE06": 13.2, "DD-PBE0": 11.4, "r²SCAN": 15.7, "PBEsol": 10.9, "PBEsol on the mesh": 11.3}, "axial_b_MHz": {"HSE06": 6.36, "DD-PBE0": 6.65, "r²SCAN": 6.63, "PBEsol": 6.06, "PBEsol on the mesh": 6.4}, "principal_values_in_HSE06_MHz": [25.9, 7.0, 6.61], "axis_of_b_in_HSE06": "0.65 -0.65 -0.40"}, {"nucleus": "³¹P", "count": 2, "place_Å": "5.42 0.01 4.08", "from_the_nearest_atom_with_the_most_spin_Å": 6.7, "neighbours": "4 Ga at 2.36 to 2.37 Å", "spin_on_each_atom": {"HSE06": 0.046, "DD-PBE0": 0.048, "r²SCAN": 0.049, "PBEsol": 0.046, "PBEsol on the mesh": 0.048}, "spin_in_its_sphere_in_HSE06": {"s": 0.002, "p": 0.028}, "isotropic_a_MHz": {"HSE06": 13.2, "DD-PBE0": 11.6, "r²SCAN": 15.7, "PBEsol": 11.5, "PBEsol on the mesh": 11.4}, "axial_b_MHz": {"HSE06": 6.21, "DD-PBE0": 6.32, "r²SCAN": 6.37, "PBEsol": 5.59, "PBEsol on the mesh": 6.03}, "principal_values_in_HSE06_MHz": [25.6, 7.15, 6.79], "axis_of_b_in_HSE06": "0.65 0.41 0.65"}, {"nucleus": "³¹P", "count": 2, "place_Å": "2.71 -5.43 -4.08", "from_the_nearest_atom_with_the_most_spin_Å": 3.79, "neighbours": "4 Ga at 2.36 to 2.37 Å", "spin_on_each_atom": {"HSE06": 0.047, "DD-PBE0": 0.051, "r²SCAN": 0.051, "PBEsol": 0.051, "PBEsol on the mesh": 0.049}, "spin_in_its_sphere_in_HSE06": {"s": 0.002, "p": 0.029}, "isotropic_a_MHz": {"HSE06": 12.1, "DD-PBE0": 10.3, "r²SCAN": 15.0, "PBEsol": 10.6, "PBEsol on the mesh": 12.2}, "axial_b_MHz": {"HSE06": 6.49, "DD-PBE0": 6.89, "r²SCAN": 6.83, "PBEsol": 6.58, "PBEsol on the mesh": 6.24}, "principal_values_in_HSE06_MHz": [25.0, 5.72, 5.4], "axis_of_b_in_HSE06": "-0.36 0.65 0.67"}, {"nucleus": "⁶⁹Ga", "count": 2, "place_Å": "1.32 1.35 2.71", "from_the_nearest_atom_with_the_most_spin_Å": 5.98, "neighbours": "4 P at 2.34 to 2.39 Å", "spin_on_each_atom": {"HSE06": 0.009, "DD-PBE0": 0.011, "r²SCAN": 0.008, "PBEsol": 0.014, "PBEsol on the mesh": 0.015}, "spin_in_its_sphere_in_HSE06": {"s": -0.004, "d": 0.01}, "isotropic_a_MHz": {"HSE06": -18.9, "DD-PBE0": -15.8, "r²SCAN": -16.0, "PBEsol": -10.3, "PBEsol on the mesh": -7.79}, "axial_b_MHz": {"HSE06": 1.15, "DD-PBE0": 1.24, "r²SCAN": 1.06, "PBEsol": 1.32, "PBEsol on the mesh": 1.24}, "principal_values_in_HSE06_MHz": [-20.5, -19.6, -16.6], "axis_of_b_in_HSE06": "-0.49 0.65 0.57"}], "zero_field_splitting": {"about": "It's for H = D(Sz² − S(S+1)/3) + E(Sx² − Sy²), and has only the electrons' magnetic dipole interaction, in one spin-polarised determinant. That leaves out spin–orbit coupling, which matters beside heavier atoms, or where two spins share one atom or a diatomic. It isn't corrected for spin contamination, which can change it by tens of per cent. A D or an E under about 150 MHz can be wholly the supercell's, and where E is near D/3, D's sign means little. Unless symmetry makes it zero, a small E beside a large D is rough, and is given only as a bound. It missed its check against 8 measured centres in diamond, SiC and h-BN: HSE06's median error in D's size was 42%, with 6 too large, and PBEsol's was 23%.", "D_MHz": {"HSE06": 375, "DD-PBE0": 277, "r²SCAN": 320, "PBEsol": 189}, "size_of_E_MHz": {"HSE06": 12, "DD-PBE0": 8, "r²SCAN": 12, "PBEsol": 0}, "axis_in_HSE06": "0.56 -0.56 0.62"}, "agreement_between_methods": {"about": "Each is against HSE06. The overlap is 1 − Σ|s − s′|/Σ(|s| + |s′|) over all atoms, and is 1 where their spins are the same. The counts and the mean are over the shells above that have a principal value of 5 MHz or more in HSE06, and the mean is of the changes' sizes, in the principal value whose axis lies nearest to that of HSE06's largest.", "DD-PBE0": {"overlap_of_the_atoms'_spins": 0.94, "shells_with_the_same_sign_of_a": "7 of 7", "same_strongest_shell": true, "mean_change_in_the_largest_principal_value_percent": 8}, "r²SCAN": {"overlap_of_the_atoms'_spins": 0.95, "shells_with_the_same_sign_of_a": "7 of 7", "same_strongest_shell": true, "mean_change_in_the_largest_principal_value_percent": 9}, "PBEsol": {"overlap_of_the_atoms'_spins": 0.83, "shells_with_the_same_sign_of_a": "7 of 7", "same_strongest_shell": true, "mean_change_in_the_largest_principal_value_percent": 20}}, "host_crystal": {"space_group": "F-43m", "primitive_cell_Å": ["2.7260 -2.7260 0.0000", "-2.7260 0.0000 -2.7260", "2.7260 2.7260 0.0000"], "supercell_matrix": [[-3, -6, -3], [-3, 0, 3], [-3, 0, -3]], "nearest_image_Å": 16.4}, "run_times": ["a rough start in PBEsol or PBEsol+U, an HSE06 relaxation, and the couplings in HSE06 and then in the three other methods, and in PBEsol on a mesh, in VASP (215 atoms): 4,619 s on 32 vCPUs (Intel Xeon).", "a rough start in PBEsol or PBEsol+U and an HSE06 relaxation of the other state, in VASP (215 atoms): 1,349 s on 32 vCPUs (Intel Xeon)."]}